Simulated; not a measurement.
{"formula": "SrBe3O4", "space_group": "P-62c", "property": "point defect", "of": {"defect": "O vacancy", "site": ["O", "2d", "2/3", "1/3", 0.25]}, "method": {"name": "r²SCAN supercell at one k-point, searched from several starting structures in PBEsol, corrected for its size, and set against HSE06's band edges", "program": "VASP 6.6.1, with our DFT code for the band edges and the permittivity, and pydefect 0.10.1 for the correction", "known_error": "Seven anion vacancies' levels were 0.6 eV from measured ones on average; formation energies were 0.5 eV off for Schottky and Frenkel pairs, nearly all in halides, and a like calculation of neutral oxygen vacancies was 0.8 eV off."}, "notes": ["The remaining notes are on the crystal's structure and ground state.", "The gap in r²SCAN is typically 20 to 30% too narrow, by our tests."], "caution": "Some of these results are doubtful; see the notes after them.", "structure": {"cell": {"a": 4.587, "c": 8.917}, "sites": [["Sr", "2c", "1/3", "2/3", 0.25], ["Be", "2a", 0, 0, 0], ["Be", "4f", "1/3", "2/3", 0.5711], ["O", "2d", "2/3", "1/3", 0.25], ["O", "6g", 0.3344, 0, 0]], "relaxed_in": "r²SCAN", "starting_structure": "a measured one from the Crystallography Open Database"}, "values": {"host_band_gap_eV": 5.72, "stable_charges": [2, 1, 0], "further_charges_may_be_stable": true, "transition_levels": [{"charges": "+2/+1", "above_valence_band_eV": 3.33, "below_conduction_band_eV": 2.4}, {"charges": "+1/0", "above_valence_band_eV": 4.13, "below_conduction_band_eV": 1.59}], "formation_energy_with_fermi_level_at_valence_band_top_eV": {"+2": -6.17, "+1": -2.84, "0": 1.29}, "formation_energy_with_fermi_level_in_mid_gap_eV": -0.45, "growth_for_these_energies": {"favours_the_defect": "most", "chemical_potentials_from_elements_at_0_K_eV": {"O": -5.93}, "in_equilibrium_with": ["solid SrBe₁₃ from the Materials Project", "solid SrO from the Materials Project"]}, "opposite_growth": {"chemical_potentials_from_elements_at_0_K_eV": {"O": -1.1}, "in_equilibrium_with": ["O₂ gas at 1000 K and 1 bar"], "adds_to_formation_energy_eV": 4.83}, "unpaired_electrons": {"+2": 0, "+1": 1, "0": 0}, "capture_of_a_carrier": {"charge_before": 1, "captures": "hole", "zero_phonon_line_eV": 3.33, "relaxation_energy_eV": 1.44, "mean_phonon_energy_meV": 82, "huang_rhys_factor": 17.5, "classical_barrier_to_nonradiative_capture_eV": 0.62, "emission_peak_if_radiative_eV": 1.88, "emission_width_at_300_K_eV": 0.85}}, "ground_state": {"method": "r²SCAN", "program": "our DFT code", "energy_above_hull_meV_per_atom": 0, "magnetic_order": "none"}, "notes_on_the_results": {"notes": ["Charges from +2 to 0 were calculated, in a supercell of 112 atoms whose images lie 10.0 Å apart. There, at one mean-value k-point, away from Γ, VASP relaxed eight defect structures with PBEsol, and then, with r²SCAN, the best at each charge that the defect held. A relaxation stops, often at its first step in the second functional, once it is predicted to gain under 4 meV more in the first or 8 meV in the second, and that gain is counted. One that runs out of steps may have up to 50 meV left. The size correction (after Kumagai and Oba) uses a static permittivity of 8.0 to 8.8 by axis. Of two sites it is on the one that is lowest at a charge of +2, by 1.00 eV in PBEsol. Its other charges were started only there, and on another site its levels may differ.", "Aligned by the mean electrostatic potential, HSE06's valence-band top lies 0.81 eV below r²SCAN's, and its conduction-band bottom 0.27 eV above r²SCAN's, whose gap is 4.65 eV with the supercell's settings. Unless it is said below, a deep level stays put while those edges move, so its depth changes by that edge's shift.", "At a charge of +2, its 2 nearest Be (at first 1.59 Å away) move about 0.3 Å outwards. At a charge of +1, with one unpaired electron, its 2 nearest Be (at first 1.59 Å away) move about 0.15 Å outwards. At a charge of 0, its 2 nearest Be (at first 1.59 Å away) move by under 0.05 Å on average.", "At a charge of +1 the defect can capture a hole from the valence-band top, which frees 3.33 eV. The atoms then move, by 2.6 amu^½ Å in mass-weighted distance, and give 1.44 eV to phonons, so the emission peaks at 1.88 eV. Of that relaxation, 0.44 eV is the correction for the cell's size, mostly for the ions' polarisation beyond it. The motion and its forces are only those within the cell. By the forces that set off that motion, the phonons' mean energy is 82 meV, and so the Huang–Rhys factor is 18. That makes the band 0.81 eV wide at half its height in the cold, and 0.85 eV at 300 K. The two states' parabolas cross 0.62 eV up, which is the classical barrier to capture without light. Any error in HSE06's gap passes into these energies. Stiff modes rule the phonons' mean energy, so the Huang–Rhys factor is a lower bound. The hole is taken from its band's edge, though by this method it first traps itself in this crystal, by 0.70 eV, which would lower the zero-phonon line by as much. In our tests in GaN, this method's emission peaks were 0.15 to 0.9 eV too low.", "No run was made at a negative charge, since the search stops where PBEsol shows no level of the defect's own for more electrons, so such a state isn't ruled out.", "O₂ is taken as no richer than at 1000 K and 1 bar, and all else is at 0 K. With the Fermi level less than 3.08 eV above the valence-band top its energy is below zero, so it would form until it had pushed the Fermi level back.", "HSE06 often makes so wide a gap too narrow, by a few tenths of an eV or, in the widest, by over 2 eV, so levels may lie further from one edge or both than is given, and one just inside the true gap may be missed. The edges' error also passes into the formation energies of charged states, and of those with a shallow or localised carrier."]}, "run_times": {"this_property": ["Our DFT code, r²SCAN single point (16 atoms, 75 k-points): 10 s on 4 vCPUs (AMD EPYC).", "Our DFT code, HSE06 single point with band energies (16 atoms, 48 k-points, bands at 1 k-point): 12 s on 16 vCPUs (AMD EPYC).", "Our DFT code, r²SCAN single point with band energies (16 atoms, 196 k-points, bands at 4 k-points): 14 s on 4 vCPUs (Intel Xeon).", "Our DFT code, r²SCAN DFPT Γ-point phonons, permittivity and Born charges with their ground state (16 atoms, 75 k-points, further k-points of its own for the field's response): 21 s on 16 vCPUs (AMD EPYC).", "pydefect, finite-size charge corrections, 9 runs: 2 to 7 s each on 4 vCPUs (Intel Xeon), summing to 30 s.", "Its runs, timed or not, include those on the perfect crystal, and any on an element, but not those behind its hull of competing phases."]}}